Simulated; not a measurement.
{"formula": "Ca3Ni4Si4", "space_group": "Immm", "property": "plasma frequency and Fermi velocity", "method": {"name": "r²SCAN", "program": "The DFT code and BoltzTraP2 26.3.1", "known_error": "In our tests on 28 metals, its plasma frequencies missed the measured ones by 13% in the median and were mostly too high, most of all in the magnets Fe and FeSn, at 1.7 and 2.6 times the measured."}, "notes": ["BoltzTraP2 interpolated the bands from 1296 irreducible k-points. The sums over the Fermi surface are at 300 K, without spin–orbit coupling. The plasma frequency is Drude's, unscreened. All electrons are taken to have one mean free path λ, which isn't calculated. Correlations that make electrons heavier are left out."], "caution": "The crystal's structure or ground state is in some doubt; see the notes after the results.", "values": {"plasma_frequency_eV": 3.94, "rms_fermi_velocity_1e5_m_per_s": 4.8, "resistivity_times_mean_free_path_1e-16_ohm_m2": 15.8, "lowest_plasma_frequency_eV": 2.61, "highest_plasma_frequency_eV": 4.84, "resistivity_times_mean_free_path_along_best_axis_1e-16_ohm_m2": 10.9, "resistivity_times_mean_free_path_along_worst_axis_1e-16_ohm_m2": 36.6}, "structure": {"cell": {"a": 3.978, "b": 4.143, "c": 22.844}, "sites": [["Ca", "2a", 0, 0, 0], ["Ca", "4j", 0.5, 0, 0.148], ["Ni", "4i", 0, 0, 0.2479], ["Ni", "4j", 0.5, 0, 0.3989], ["Si", "4i", 0, 0, 0.4485], ["Si", "4j", 0.5, 0, 0.2983]], "relaxed_in": "r²SCAN", "starting_structure": "a calculated one from the Alexandria database"}, "ground_state": {"method": "r²SCAN", "program": "dft", "energy_above_hull_meV_per_atom": 40, "magnetic_order": "none"}, "notes_on_the_results": {"notes": ["The plasma frequency is 4.84 eV along a, 4.03 along b and 2.61 along c, with a root mean square of 3.94. On their own k-mesh, these sums have 0.44 states per eV and atom at the Fermi level.", "The resistivity times λ is 10.9 × 10⁻¹⁶ Ω m² along a, 14.2 along b and 36.6 along c, with a harmonic mean of 15.8.", "The remaining notes are on the crystal's structure and ground state.", "Another structure of this formula, one from Alexandria in space group I-43m, lies 32 meV per atom below the crystal."]}, "run_times": {"this_property": ["r²SCAN single point with band energies, 8 runs (11 atoms, 240 k-points): from 10 s (bands at 86 k-points) to 22 s (bands at 507 k-points) on 16 vCPUs (AMD EPYC), summing to 2.2 min.", "BoltzTraP2, band interpolation and Boltzmann transport, 4 runs (11 atoms, 9 bands): from 4 s (86 irreducible k-points) to 10 s (1,296 irreducible k-points) on 4 vCPUs (Intel Xeon), summing to 24 s.", "Together these used 37 vCPU-minutes."]}}